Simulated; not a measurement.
{"material": "amorphous Si₆₅B₃₅ oxide", "family": "silicate glasses and oxynitrides", "design": {"base": "B", "second": "Si", "second_percent": 65, "third": null, "third_percent": 0, "fourth": null, "fourth_percent": 0, "nitrogen": 0}, "nominal_atomic_percent": {"B": 12.39, "O": 64.6, "Si": 23.01}, "method": "One cell of this glass, which learned potentials quenched from the melt and DFT then relaxed. One cell's values scatter about the glass's. Springs kept the hot anions from pairing. So fast a quench leaves more disorder than a real glass has, and the composition may really crystallise or unmix. VASP then calculated the cells in r²SCAN+rVV10 at one k-point, without spin. A learned potential proposes how the ions follow a strain or a field, and directions in which it slides are pinned. That can leave one cell's modulus a fifth too high. The moduli are Voigt's averages, an upper bound. Neighbours are counted within 1.32 times the cation's usual distance to its three nearest anions, and their means are over the cations. The mean bond length averages each kind of bond's median. The formation energy is from the elements' crystals and molecules, with no correction. The electrons' responses are plain r²SCAN's. The spectrum is of independent electrons on a finer mesh, with the empty bands raised by HSE06's shift. Tauc's line is fitted where α is 30,000 to 200,000 per cm, and no gap is given where it ends well below the cells' lowest transitions. The index is at 633 nm, from ε∞ in a finite field, with that spectrum's dispersion.", "check_against_measurements": {"summary": "Against measurements on dense films and bulk glasses of oxides and oxynitrides, this method's mean error, and its root-mean-square error in a change, were: density 1% low and 5% (45 cases); Young's modulus 18% low and 21% (29 cases); index 1% high and 3% (34 cases); dielectric constant κ 3% low and 37% (76 cases); Tauc gap 13% low and 23% (31 cases, and 1 with no value). Over amorphous materials of all sorts, they were 1% high and 2% for 50 bond lengths, and 1% high and 13% for 53 coordination numbers. No formation energy or thermal conductivity was compared.", "properties": {"density": {"bar": "met", "least_change_taken_as_resolved": "12%"}, "Young's modulus": {"bar": "missed, with an error in a change of 21% (23% among films), against a bar of 11% and 64% for predicting no change", "least_change_taken_as_resolved": "26%"}, "refractive index": {"bar": "missed, with an error in a change of 4.1% among films, against a bar of 3.5% and 19% for predicting no change", "least_change_taken_as_resolved": "7%"}, "dielectric constant κ": {"bar": "missed, with an error in a change of 37% (45% among films), against a bar of 15% and 90% for predicting no change", "least_change_taken_as_resolved": "57%"}, "Tauc gap": {"bar": "missed, with an error in a change of 23%, against a bar of 9% and 39% for predicting no change", "least_change_taken_as_resolved": "26%"}, "mean bond length": {"bar": "missed, with an error in a change of 2.7% among films, against a bar of 2% and 22% for predicting no change", "least_change_taken_as_resolved": "4%"}, "mean coordination number": {"bar": "missed, with an error in a change of 13% (15% among films), against a bar of 10% and 69% for predicting no change", "least_change_taken_as_resolved": "17%"}}}, "atoms_in_the_cell": {"B": 12, "O": 64, "Si": 23}, "density_g_per_cm3": 2.143, "youngs_modulus_gpa": 52.491, "mean_coordination": 3.657, "mean_bond_length_angstrom": 1.548, "formation_energy_ev_per_atom": -2.862, "static_dielectric_constant": 3.65, "refractive_index": 1.467, "tauc_gap_ev": 8.273, "bulk_modulus_gpa": 38.003, "shear_modulus_gpa": 20.669, "electronic_dielectric_constant": 2.132, "hse06_gap_between_levels_at_gamma_ev": 7.555, "failures": [], "structure_from_the_learned_potential": {"cubic_cell_side_angstrom": 11.16, "positions_angstrom": {"B": [[4.518, 8.656, 5.87], [5.029, 10.207, 7.829], [0.65, 3.686, 11.0], [9.948, 6.681, 2.988], [6.893, 2.655, 9.196], [4.103, 3.893, 9.336], [2.212, 7.675, 1.539], [6.212, 1.661, 5.529], [8.753, 3.598, 2.85], [6.962, 8.693, 5.253], [7.349, 6.462, 6.584], [7.194, 0.315, 8.101]], "O": [[8.022, 5.357, 6.14], [1.143, 1.653, 7.669], [5.646, 8.072, 11.047], [7.192, 6.088, 10.208], [1.03, 3.235, 1.079], [1.596, 6.227, 4.835], [1.846, 3.969, 6.077], [0.202, 10.234, 3.699], [4.267, 10.855, 8.75], [3.936, 0.443, 3.273], [6.331, 3.001, 5.331], [9.253, 9.691, 10.128], [4.102, 2.941, 10.316], [2.365, 1.374, 5.243], [7.174, 3.873, 8.633], [0.81, 2.922, 9.9], [0.117, 4.932, 10.812], [4.948, 4.984, 9.364], [0.772, 4.046, 3.593], [6.66, 2.562, 10.547], [3.455, 7.957, 5.381], [0.347, 1.516, 2.961], [10.977, 0.964, 5.492], [7.792, 9.583, 4.622], [7.506, 7.657, 5.949], [8.521, 0.064, 8.17], [9.132, 0.474, 3.647], [4.045, 2.959, 4.038], [5.67, 4.989, 3.702], [5.612, 8.82, 5.078], [4.414, 9.218, 7.106], [5.152, 9.847, 1.737], [6.599, 0.357, 3.066], [7.602, 3.899, 2.212], [10.667, 9.724, 7.915], [2.114, 0.584, 9.918], [1.054, 8.012, 6.696], [8.18, 7.995, 0.625], [10.262, 9.47, 1.379], [3.567, 7.689, 1.42], [6.508, 6.249, 1.6], [3.482, 9.682, 10.918], [1.579, 8.756, 2.08], [9.815, 3.256, 2.081], [6.724, 1.57, 8.381], [10.181, 6.047, 1.798], [7.326, 0.875, 5.52], [6.359, 10.465, 7.691], [6.578, 6.333, 7.706], [1.963, 9.333, 8.862], [10.586, 4.95, 5.679], [2.744, 6.156, 7.227], [5.255, 3.913, 1.272], [5.083, 1.271, 1.054], [1.643, 10.505, 6.568], [9.04, 6.16, 3.853], [4.964, 1.07, 5.613], [10.683, 0.676, 9.52], [10.601, 7.493, 10.826], [3.244, 3.738, 8.289], [10.604, 7.8, 3.364], [4.434, 4.633, 6.054], [1.531, 6.588, 1.075], [8.864, 3.628, 4.225]], "Si": [[6.884, 7.097, 0.277], [0.92, 1.46, 9.263], [1.239, 0.872, 6.268], [0.215, 3.035, 2.457], [0.037, 6.266, 0.542], [5.284, 2.657, 0.254], [9.115, 5.027, 5.007], [6.491, 5.316, 8.971], [10.713, 0.524, 3.955], [2.225, 7.135, 6.033], [5.194, 0.198, 2.269], [0.898, 4.766, 5.028], [4.465, 8.827, 0.7], [9.57, 8.663, 0.149], [5.114, 3.93, 4.78], [2.951, 10.402, 9.591], [0.084, 9.074, 2.61], [9.791, 10.623, 8.931], [7.699, 11.15, 4.207], [6.256, 4.78, 2.198], [3.072, 4.603, 6.937], [1.033, 9.373, 7.536], [3.783, 1.434, 4.536]]}}, "structure_relaxed_by_dft": {"cubic_cell_side_angstrom": 11.173, "positions_angstrom": {"B": [[4.51, 8.674, 5.849], [5.023, 10.22, 7.82], [0.653, 3.691, 11.01], [9.968, 6.679, 3.001], [6.897, 2.659, 9.194], [4.104, 3.904, 9.344], [2.229, 7.682, 1.558], [6.228, 1.671, 5.552], [8.754, 3.592, 2.861], [6.958, 8.709, 5.24], [7.354, 6.477, 6.586], [7.197, 0.314, 8.103]], "O": [[8.027, 5.369, 6.142], [1.161, 1.653, 7.678], [5.664, 8.089, 11.067], [7.194, 6.095, 10.222], [1.026, 3.241, 1.081], [1.591, 6.225, 4.835], [1.849, 3.968, 6.077], [0.191, 10.242, 3.729], [4.26, 10.859, 8.751], [3.946, 0.436, 3.288], [6.336, 3.011, 5.348], [9.286, 9.714, 10.166], [4.108, 2.95, 10.324], [2.377, 1.368, 5.255], [7.176, 3.887, 8.645], [0.812, 2.92, 9.913], [0.127, 4.941, 10.824], [4.952, 4.994, 9.362], [0.776, 4.037, 3.596], [6.658, 2.549, 10.546], [3.444, 7.965, 5.372], [0.348, 1.508, 2.959], [10.994, 0.988, 5.497], [7.793, 9.609, 4.623], [7.489, 7.669, 5.939], [8.521, 0.047, 8.198], [9.143, 0.484, 3.657], [4.061, 2.954, 4.044], [5.677, 4.994, 3.702], [5.607, 8.837, 5.058], [4.405, 9.239, 7.086], [5.167, 9.876, 1.73], [6.601, 0.386, 3.088], [7.606, 3.898, 2.218], [10.664, 9.723, 7.926], [2.12, 0.584, 9.932], [1.048, 8.018, 6.697], [8.203, 7.992, 0.621], [10.283, 9.455, 1.408], [3.588, 7.71, 1.437], [6.525, 6.259, 1.602], [3.487, 9.68, 10.924], [1.587, 8.744, 2.132], [9.826, 3.26, 2.098], [6.742, 1.578, 8.37], [10.221, 6.064, 1.803], [7.344, 0.884, 5.539], [6.356, 10.481, 7.689], [6.589, 6.349, 7.715], [1.955, 9.349, 8.865], [10.596, 4.947, 5.675], [2.737, 6.165, 7.225], [5.268, 3.928, 1.261], [5.092, 1.286, 1.07], [1.621, 10.514, 6.567], [9.052, 6.134, 3.844], [4.977, 1.077, 5.633], [10.706, 0.67, 9.513], [10.624, 7.506, 10.835], [3.246, 3.748, 8.293], [10.615, 7.798, 3.403], [4.433, 4.645, 6.053], [1.55, 6.604, 1.063], [8.857, 3.616, 4.239]], "Si": [[6.897, 7.107, 0.278], [0.928, 1.462, 9.271], [1.242, 0.876, 6.274], [0.216, 3.029, 2.458], [0.054, 6.278, 0.537], [5.29, 2.663, 0.25], [9.117, 5.017, 5.016], [6.495, 5.331, 8.977], [10.725, 0.527, 3.964], [2.218, 7.142, 6.027], [5.204, 0.209, 2.278], [0.897, 4.763, 5.029], [4.478, 8.843, 0.704], [9.594, 8.671, 0.162], [5.123, 3.939, 4.785], [2.949, 10.409, 9.602], [0.089, 9.07, 2.65], [9.8, 10.631, 8.947], [7.709, 0.005, 4.218], [6.266, 4.789, 2.197], [3.072, 4.611, 6.94], [1.019, 9.379, 7.539], [3.795, 1.429, 4.55]]}}, "run_times": ["melt and quench on the learned potential PET-MAD-S 1.6, 6 runs (96 to 99 atoms): 2,847 to 3,002 s each on 4 vCPUs (Intel Xeon).", "r²SCAN+rVV10 relaxation in VASP, 6 runs (96 to 99 atoms): 205 to 543 s each on 16 vCPUs (AMD EPYC, Intel Xeon).", "r²SCAN response to a field in VASP, 4 runs (96 to 99 atoms): 680 to 833 s each on 16 vCPUs (AMD EPYC, Intel Xeon).", "r²SCAN response to a field in VASP (again, by damped steps, as the Born charges had missed their sum rule), 3 runs (96 to 99 atoms): 810 to 1,598 s each on 16 vCPUs (AMD EPYC, Intel Xeon).", "r²SCAN+rVV10 force constants in VASP, 4 runs (96 to 99 atoms): 330 to 678 s each on 16 vCPUs (AMD EPYC, Intel Xeon).", "r²SCAN+rVV10 elastic constants in VASP, 5 runs (96 to 99 atoms): 683 to 1,122 s each on 16 vCPUs (AMD EPYC, Intel Xeon).", "HSE06 levels in VASP, 4 runs (96 to 99 atoms): 84 to 115 s each on 16 vCPUs (AMD EPYC, Intel Xeon).", "r²SCAN optical spectrum in VASP, 4 runs (96 to 99 atoms): 266 to 1,040 s each on 16 vCPUs (AMD EPYC, Intel Xeon).", "r²SCAN+rVV10 elastic constants in VASP, with no result: 1,125 s on 16 vCPUs (AMD EPYC)."]}